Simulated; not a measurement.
{"formula": "AlSbSeCl4", "space_group": "I-4", "property": "electric field gradients and quadrupole couplings", "method": {"name": "r²SCAN+rVV10", "program": "dft", "known_error": "In our tests on 74 crystals, 83 quadrupole couplings of various elements lay typically 10% from the measured ones, and within 25% four times in five, though small ones can be far off."}, "notes": ["The gradients are for atoms at rest. Vzz is the tensor's principal value of largest size. A coupling is the size of eQVzz/h, for the isotope's tabulated quadrupole moment Q (Stone, IAEA, INDC(NDS)-0833, 2021). A site's number counts its element's sites in the structure's order.", "Spin–orbit coupling is left out, which can move the gradients at and beside Sb. In our tests it moved some heavy elements' by next to nothing, and Bi's in Bi₂Se₃ by over half.", "The remaining notes are on the crystal's structure and ground state.", "The gap of a halide in r²SCAN+rVV10 is typically 25 to 35% too narrow, by our tests.", "With spin–orbit coupling a gap in r²SCAN+rVV10 is usually too narrow, so it needn't be nearer the real one than the gap without."], "caution": "Some of these results are doubtful; see the notes after them.", "values": {"sites": {"Al": {"Vzz_1e21_V_per_m2": -1.3, "asymmetry": 0.83, "isotope": "27Al", "quadrupole_coupling_size_MHz": 4.62, "highest_NQR_line_MHz": 1.26}, "Sb": {"Vzz_1e21_V_per_m2": -16.4, "asymmetry": 0.29, "isotope": "121Sb", "quadrupole_coupling_size_MHz": 216, "highest_NQR_line_MHz": 63.7}, "Se": {"Vzz_1e21_V_per_m2": 7.87, "asymmetry": 0.06}, "Cl1": {"Vzz_1e21_V_per_m2": 11.2, "asymmetry": 0.72, "Vzz_axis": "at 20° to its shortest bond (to Al)", "isotope": "35Cl", "quadrupole_coupling_size_MHz": 22.0, "highest_NQR_line_MHz": 11.9}, "Cl2": {"Vzz_1e21_V_per_m2": 13.2, "asymmetry": 0.11, "Vzz_axis": "towards a neighbouring Al", "isotope": "35Cl", "quadrupole_coupling_size_MHz": 26.0, "highest_NQR_line_MHz": 13.0}, "Cl3": {"Vzz_1e21_V_per_m2": 11.2, "asymmetry": 0.58, "Vzz_axis": "towards a neighbouring Al", "isotope": "35Cl", "quadrupole_coupling_size_MHz": 22.1, "highest_NQR_line_MHz": 11.6}, "Cl4": {"Vzz_1e21_V_per_m2": 12.0, "asymmetry": 0.46, "Vzz_axis": "towards a neighbouring Al", "isotope": "35Cl", "quadrupole_coupling_size_MHz": 23.6, "highest_NQR_line_MHz": 12.2}}}, "structure": {"cell": {"a": 11.881, "c": 10.945}, "sites": [["Al", "8g", 0.073, 0.196, 0.2143], ["Sb", "8g", 0.0582, 0.3462, 0.8716], ["Se", "8g", 0.0546, 0.355, 0.6184], ["Cl", "8g", 0.0516, 0.3641, 0.1367], ["Cl", "8g", 0.0845, 0.8667, 0.2739], ["Cl", "8g", 0.1061, 0.846, 0.932], ["Cl", "8g", 0.185, 0.1994, 0.3688]], "relaxed_in": "r²SCAN+rVV10", "starting_structure": "a guess, made by putting other elements into another crystal's structure, and relaxing or resizing it with learned potentials"}, "ground_state": {"method": "r²SCAN+rVV10", "program": "dft", "energy_above_hull_meV_per_atom": 7, "magnetic_order": "none"}, "notes_on_the_results": {"notes": ["By Löwdin's projections, Cl2's p orbital along the axis of Vzz holds 1.69 electrons, and the two across it 1.90 each on average; Cl3's p orbital along the axis of Vzz holds 1.69 electrons, and the two across it 1.88 each on average; Cl4's p orbital along the axis of Vzz holds 1.69 electrons, and the two across it 1.89 each on average. These counts move charge from anions to cations, so they compare only between sites with like neighbours, and to about 0.03 electron. In our tests such counts followed large changes of a gradient, but not always those of about 10%.", "Where the asymmetry is near 1, Vzz's sign and axis say little."]}, "run_times": {"this_property": ["r²SCAN+rVV10 single point with electric field gradients (28 atoms, 4×4×4 k-mesh): 40 s on 16 vCPUs (Intel Xeon).", "r²SCAN+rVV10 single point (28 atoms, 4×4×4 k-mesh): 56 s on 16 vCPUs (Intel Xeon).", "Together these used 26 vCPU-minutes."]}}